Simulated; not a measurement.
{"material": "HfW₂ on SiGe(110)", "family": "metallic compounds on silicon and germanium", "design": {"semiconductor": "SiGe", "face": "(110)", "contact": "HfW2"}, "name": "HfW₂ on SiGe(110)", "semiconductor": "SiGe", "semiconductor_face": "(110)", "contact": "HfW2", "contact_structure": "relaxed from COD 1538989", "contact_space_group": "Fd-3m", "spin": "none, so any magnetic order is left out", "terminating_element": null, "segregated_element": null, "method": "Periodic cells of alternating semiconductor and contact, each with two interfaces and its own orientation of the contact, which takes the strain. The learned potential PET-MAD chose each cell's endings and arrangement. Our DFT code then relaxed all but the semiconductor's middle in r²SCAN (PAW, 480 eV). A barrier joins r²SCAN's Fermi level to the bulk's HSE06 band edges through the electrostatic potential in that middle, with spin–orbit coupling in the valence edge. It and the interface energy are means of the cell's two interfaces. The interface energy is against the bulk semiconductor and the strained contact, whose strain energy is the learned potential's, at the chemical potentials given, which are in the middle of any range that is left free, and against the pure element for any added atoms. That with no reservoir has each cell at the potentials that favour it least, of those that the two crystals allow. A relaxation has settled once its forces are under 0.12 eV/Å and the next step promises under 0.03 eV, or once they are under 0.35 eV/Å and two steps have gained under 0.03 eV.", "check_against_measurements": {"summary": "This method failed its comparison with measurements on such contacts. Against published barriers of 12 compound contacts on Si and Ge, half of them sputtered nitrides and most with one reading, it was 0.30 eV off (root mean square). The difference between two contacts was 0.36 eV off, which is worse than the 0.26 eV of predicting none, and had the right sign in only 7 of 18 pairs that differ by 0.2 eV or more. Three of the nitrides, including the worst miss, had an amorphous layer at the interface, which the calculation lacks, but it fails without them too. SiGe and interface energies are unchecked. So these values are this method's, and aren't known to be a real contact's.", "properties": {}}, "notes": ["every interface is clean and at 0 K; the search lets the outer 3 to 4 Å of each crystal mix, which for a reactive metal can take up most or all of the contact, as that may be only 11 Å thick", "the search is short and can miss the lowest arrangement, and the barriers have no image lowering or band bending", "the k-mesh is shifted to leave out the zone's centre, so states at a band's very edge aren't sampled; a negative barrier means that the Fermi level lies in the band, and its size is rough", "VASP supplied the band edges' small steps from the k-mesh to the true extrema, and the spin–orbit shift", "SiGe is an ordered crystal, which stands for the alloy with equal parts"], "caution": "Some of these results are doubtful; see the notes after them.", "electron_barrier_eV": 0.5, "hole_barrier_eV": 0.53, "hse06_band_gap_eV": 1.03, "interface_energy_J_per_m2": 0.39, "interface_energy_with_no_reservoir_J_per_m2": 0.57, "values_are": "means over the cells", "cells_without_a_result": 0, "barrier_standard_error_eV": 0.11, "barrier_standard_error_is": "from these cells' scatter", "chemical_potentials_against_the_elements_eV": {"Si": 0.01, "Ge": 0.01, "Hf": -0.25, "W": -0.12}, "cells": [{"contact_face": "(110)", "contact_strains_percent": [3.4, 3.4], "area_angstrom2": 43.5, "formula": "Ge26Hf14Si26W17", "electron_barrier_eV": 0.45, "hole_barrier_eV": 0.59, "interface_energy_J_per_m2": 0.23, "k_mesh": [6, 4, 1], "largest_force_eV_per_angstrom": 0.109, "relaxation_settled": true, "thickest_mixed_layer_angstrom": 3.0, "contact_atoms": 31, "contact_atoms_over_3.6_angstrom_from_the_semiconductors": 15, "structure_from_the_learned_potential": {"lattice_angstrom": [[0.0, 5.545, 0.0], [-7.841, 0.0, 0.0], [3.33, -2.689, 38.133]], "species": ["Hf", "Hf", "W", "W", "W", "Si", "Ge", "Si", "Hf", "Hf", "Ge", "Hf", "Ge", "Ge", "Si", "Si", "Si", "Si", "Ge", "Ge", "Si", "Si", "Ge", "Ge", "Si", "Si", "Ge", "Ge", "Si", "Si", "Ge", "Ge", "Si", "Si", "Ge", "Ge", "Si", "Si", "Ge", "Ge", "Si", "Si", "Ge", "Ge", "Si", "Si", "Ge", "Ge", "Ge", "Si", "Ge", "Si", "Si", "Ge", "Ge", "Si", "Hf", "Ge", "Si", "Hf", "Hf", "Si", "Ge", "W", "W", "W", "W", "Hf", "Hf", "W", "W", "Hf", "W", "Hf", "W", "W", "W", "Hf", "W", "Hf", "W", "W", "W"], "cartesian_positions_angstrom": [[-4.522, 4.105, -15.144], [-6.512, 1.361, -15.106], [-1.579, 2.73, -14.938], [-1.594, 5.518, -14.93], [-7.487, 4.111, -13.667], [-3.313, 1.378, -13.665], [-5.444, 5.57, -12.902], [-5.415, 2.717, -12.899], [-2.954, 4.114, -12.526], [-0.215, 1.384, -12.302], [-0.677, 4.073, -11.256], [-5.918, 4.061, -10.678], [-1.985, 1.566, -10.044], [-5.787, 1.396, -9.972], [-3.715, 5.407, -10.006], [-0.036, 0.139, -9.57], [-5.86, 2.729, -7.89], [-1.968, 2.753, -7.923], [-3.893, 4.175, -7.892], [-0.002, 4.125, -7.74], [-3.917, -0.011, -5.906], [0.006, 0.023, -5.844], [-5.863, 1.384, -5.882], [-1.965, 1.395, -5.918], [-1.96, 2.772, -3.921], [-5.881, 2.772, -3.921], [-3.921, 4.158, -3.921], [0.0, 4.158, -3.921], [0.0, 0.0, -1.96], [-3.921, 0.0, -1.96], [-1.96, 1.386, -1.96], [-5.881, 1.386, -1.96], [-5.881, 2.772, 0.0], [-1.96, 2.772, 0.0], [0.0, 4.158, 0.0], [-3.921, 4.158, 0.0], [-3.921, 0.0, 1.96], [0.0, 0.0, 1.96], [-5.881, 1.386, 1.96], [-1.96, 1.386, 1.96], [-1.96, 2.772, 3.921], [-5.881, 2.772, 3.921], [-3.921, 4.158, 3.921], [0.0, 4.158, 3.921], [0.016, 0.023, 5.845], [-3.945, -0.012, 5.902], [-1.981, 1.365, 5.908], [-5.874, 1.399, 5.882], [-7.825, 4.1, 7.711], [-1.993, 2.832, 7.826], [-3.943, 4.19, 7.9], [-5.859, 2.679, 7.928], [-0.324, 5.59, 9.552], [-1.63, 1.997, 10.027], [-6.064, 1.306, 9.995], [-4.209, 5.191, 10.1], [-6.463, 3.96, 10.8], [-1.203, 4.266, 11.401], [-3.544, 1.483, 11.445], [-3.504, 4.281, 12.641], [-1.064, 1.509, 12.733], [-6.037, 5.554, 13.055], [-6.061, 2.769, 13.123], [-0.237, 4.243, 13.846], [-4.048, 1.408, 13.907], [-2.152, 2.833, 15.216], [-2.144, 5.59, 15.225], [-7.079, 1.398, 15.322], [-5.083, 4.208, 15.379], [-4.111, 1.43, 16.573], [-8.043, 4.199, 16.551], [-3.125, 4.2, 17.886], [-6.08, 5.585, 17.879], [-1.178, 1.43, 17.882], [-6.079, 2.813, 17.877], [-8.033, 4.199, 19.184], [-4.117, 1.43, 19.202], [-7.043, 1.429, 20.509], [-2.151, 2.822, 20.52], [-5.118, 4.2, 20.525], [-2.148, 5.58, 20.517], [-4.122, 1.432, 21.82], [-8.013, 4.202, 21.841]]}, "structure_relaxed_in_r2scan": {"lattice_angstrom": [[0.0, 5.545, 0.0], [-7.841, 0.0, 0.0], [3.386, -2.564, 38.146]], "species": ["Hf", "Hf", "W", "W", "W", "Si", "Ge", "Si", "Hf", "Hf", "Ge", "Hf", "Ge", "Ge", "Si", "Si", "Si", "Si", "Ge", "Ge", "Si", "Si", "Ge", "Ge", "Si", "Si", "Ge", "Ge", "Si", "Si", "Ge", "Ge", "Si", "Si", "Ge", "Ge", "Si", "Si", "Ge", "Ge", "Si", "Si", "Ge", "Ge", "Si", "Si", "Ge", "Ge", "Ge", "Si", "Ge", "Si", "Si", "Ge", "Ge", "Si", "Hf", "Ge", "Si", "Hf", "Hf", "Si", "Ge", "W", "W", "W", "W", "Hf", "Hf", "W", "W", "Hf", "W", "Hf", "W", "W", "W", "Hf", "W", "Hf", "W", "W", "W"], "cartesian_positions_angstrom": [[-4.564, 4.04, -15.18], [-6.623, 1.263, -15.135], [-1.627, 2.629, -15.003], [-1.632, 5.39, -15.047], [-7.553, 3.952, -13.665], [-3.279, 1.189, -13.649], [-5.516, 5.492, -12.917], [-5.471, 2.621, -12.887], [-3.0, 3.934, -12.512], [-0.634, 1.22, -12.49], [-0.704, 4.08, -11.288], [-5.944, 4.048, -10.68], [-2.061, 1.654, -10.038], [-5.792, 1.395, -9.948], [-3.685, 5.382, -10.03], [-0.063, 0.234, -9.616], [-5.813, 2.733, -7.863], [-1.949, 2.787, -7.9], [-3.88, 4.216, -7.888], [0.025, 4.161, -7.81], [-3.906, 0.007, -5.894], [0.02, 0.011, -5.862], [-5.863, 1.395, -5.868], [-1.948, 1.401, -5.916], [-1.96, 2.772, -3.921], [-5.881, 2.772, -3.921], [-3.921, 4.158, -3.921], [0.0, 4.158, -3.921], [0.0, 0.0, -1.96], [-3.921, 0.0, -1.96], [-1.96, 1.386, -1.96], [-5.881, 1.386, -1.96], [-5.881, 2.772, 0.0], [-1.96, 2.772, 0.0], [0.0, 4.158, 0.0], [-3.921, 4.158, 0.0], [-3.921, 0.0, 1.96], [0.0, 0.0, 1.96], [-5.881, 1.386, 1.96], [-1.96, 1.386, 1.96], [-1.96, 2.772, 3.921], [-5.881, 2.772, 3.921], [-3.921, 4.158, 3.921], [0.0, 4.158, 3.921], [0.024, 0.013, 5.847], [-3.933, -0.026, 5.903], [-1.978, 1.362, 5.915], [-5.86, 1.385, 5.86], [-7.804, 4.079, 7.714], [-1.98, 2.823, 7.833], [-3.926, 4.192, 7.919], [-5.825, 2.632, 7.902], [-0.292, 5.598, 9.515], [-1.582, 1.99, 10.043], [-6.043, 1.285, 10.007], [-4.176, 5.159, 10.125], [-6.433, 3.934, 10.755], [-1.173, 4.305, 11.41], [-3.518, 1.442, 11.468], [-3.417, 4.275, 12.731], [-1.143, 1.56, 12.82], [-6.055, 5.572, 13.009], [-6.096, 2.832, 13.104], [-0.25, 4.324, 13.919], [-4.115, 1.43, 13.938], [-2.179, 2.885, 15.277], [-2.177, 5.644, 15.277], [-7.078, 1.438, 15.362], [-5.125, 4.271, 15.401], [-4.139, 1.469, 16.563], [-8.06, 4.252, 16.572], [-3.127, 4.243, 17.878], [-6.092, 5.629, 17.904], [-1.2, 1.479, 17.892], [-6.092, 2.853, 17.903], [-8.043, 4.238, 19.192], [-4.125, 1.472, 19.187], [-7.05, 1.46, 20.503], [-2.18, 2.848, 20.498], [-5.12, 4.238, 20.5], [-2.169, 5.618, 20.507], [-4.152, 1.458, 21.815], [-8.045, 4.24, 21.814]]}}, {"contact_face": "(100)", "contact_strains_percent": [3.4, -2.5], "area_angstrom2": 87.0, "formula": "Ge56Hf27Si56W42", "electron_barrier_eV": 0.36, "hole_barrier_eV": 0.68, "interface_energy_J_per_m2": 0.36, "k_mesh": [6, 2, 1], "largest_force_eV_per_angstrom": 0.242, "relaxation_settled": true, "thickest_mixed_layer_angstrom": 2.0, "contact_atoms": 69, "contact_atoms_over_3.6_angstrom_from_the_semiconductors": 42, "structure_from_the_learned_potential": {"lattice_angstrom": [[0.0, 5.545, 0.0], [-15.682, 0.0, 0.0], [2.387, -0.296, 40.81]], "species": ["W", "W", "W", "W", "W", "W", "Hf", "Hf", "Hf", "W", "W", "W", "W", "W", "W", "Hf", "Hf", "Hf", "Si", "Si", "Si", "Ge", "Ge", "Hf", "Si", "Ge", "Ge", "Si", "Ge", "Ge", "Si", "Si", "Ge", "Ge", "Si", "Ge", "Ge", "Ge", "Si", "Ge", "Si", "Si", "Si", "Si", "Si", "Ge", "Si", "Ge", "Si", "Ge", "Ge", "Si", "Si", "Si", "Si", "Ge", "Ge", "Ge", "Ge", "Si", "Si", "Si", "Si", "Ge", "Ge", "Ge", "Ge", "Si", "Si", "Si", "Si", "Ge", "Ge", "Ge", "Ge", "Si", "Si", "Si", "Si", "Ge", "Ge", "Ge", "Ge", "Si", "Si", "Si", "Si", "Ge", "Ge", "Ge", "Ge", "Si", "Si", "Si", "Si", "Ge", "Ge", "Ge", "Ge", "Si", "Si", "Si", "Si", "Ge", "Ge", "Ge", "Ge", "Si", "Ge", "Si", "Ge", "Ge", "Ge", "Si", "Si", "Ge", "Ge", "Si", "Ge", "Si", "Si", "Ge", "Si", "Hf", "Ge", "Ge", "Si", "Hf", "Ge", "Si", "Ge", "Si", "Si", "Hf", "Hf", "Hf", "W", "W", "W", "W", "W", "W", "Hf", "Hf", "Hf", "W", "W", "W", "W", "W", "W", "Hf", "Hf", "Hf", "W", "W", "W", "W", "W", "W", "Hf", "Hf", "Hf", "W", "W", "W", "W", "W", "W", "Hf", "Hf", "Hf", "W", "W", "W", "W", "W", "W", "Hf", "Hf", "Hf"], "cartesian_positions_angstrom": [[-13.161, 4.752, -17.552], [-13.148, 1.998, -17.552], [-2.686, 4.765, -17.53], [-2.7, 2.008, -17.524], [-7.911, 4.75, -17.516], [-7.915, 1.994, -17.492], [-10.528, 3.382, -16.635], [-5.314, 3.383, -16.604], [-0.083, 3.315, -16.614], [-11.843, 0.602, -15.659], [-4.005, 0.65, -15.624], [-14.471, 0.579, -15.645], [-1.367, 0.588, -15.633], [-9.256, 0.61, -15.616], [-6.629, 0.605, -15.504], [-13.146, 3.373, -14.807], [-2.702, 3.43, -14.765], [-7.93, 3.432, -14.715], [-0.068, 4.53, -14.169], [-5.204, 4.606, -14.107], [-10.552, 4.631, -14.08], [-10.621, 2.189, -13.984], [-5.328, 2.142, -13.916], [-0.062, 1.897, -13.465], [-8.054, 0.46, -13.351], [-13.202, 0.74, -13.346], [-2.661, 0.793, -13.322], [-9.212, 2.104, -12.058], [-11.955, 4.603, -12.016], [-3.914, 4.385, -11.861], [-13.679, 2.866, -11.832], [-2.054, 2.819, -11.808], [-7.782, 4.041, -11.77], [-0.027, 4.292, -11.717], [-5.749, 2.783, -11.653], [-9.761, 1.301, -9.842], [-5.913, 1.29, -9.79], [-13.67, 1.498, -9.808], [-11.774, 5.574, -9.829], [-2.006, 1.477, -9.786], [-15.679, 0.143, -9.792], [-3.9, 5.563, -9.789], [-7.86, 5.402, -9.782], [-9.798, 2.738, -7.898], [-5.873, 2.709, -7.84], [-15.677, 4.225, -7.856], [-13.726, 2.824, -7.831], [-11.742, 4.16, -7.877], [-1.947, 2.817, -7.821], [-3.931, 4.14, -7.851], [-7.824, 4.086, -7.804], [-11.756, -0.004, -5.898], [-7.846, -0.011, -5.883], [-3.918, -0.009, -5.888], [0.004, 0.022, -5.872], [-13.714, 1.398, -5.888], [-9.803, 1.384, -5.9], [-5.875, 1.362, -5.864], [-1.958, 1.394, -5.882], [-9.802, 2.772, -3.921], [-5.881, 2.772, -3.921], [-1.96, 2.772, -3.921], [-13.722, 2.772, -3.921], [-11.762, 4.158, -3.921], [-7.841, 4.158, -3.921], [-3.921, 4.158, -3.921], [0.0, 4.158, -3.921], [-7.841, 0.0, -1.96], [-3.921, 0.0, -1.96], [0.0, 0.0, -1.96], [-11.762, 0.0, -1.96], [-9.802, 1.386, -1.96], [-5.881, 1.386, -1.96], [-1.96, 1.386, -1.96], [-13.722, 1.386, -1.96], [-5.881, 2.772, 0.0], [-1.96, 2.772, 0.0], [-13.722, 2.772, 0.0], [-9.802, 2.772, 0.0], [-7.841, 4.158, 0.0], [-3.921, 4.158, 0.0], [0.0, 4.158, 0.0], [-11.762, 4.158, 0.0], [-3.921, 0.0, 1.96], [0.0, 0.0, 1.96], [-11.762, 0.0, 1.96], [-7.841, 0.0, 1.96], [-5.881, 1.386, 1.96], [-1.96, 1.386, 1.96], [-13.722, 1.386, 1.96], [-9.802, 1.386, 1.96], [-1.96, 2.772, 3.921], [-13.722, 2.772, 3.921], [-9.802, 2.772, 3.921], [-5.881, 2.772, 3.921], [-3.921, 4.158, 3.921], [0.0, 4.158, 3.921], [-11.762, 4.158, 3.921], [-7.841, 4.158, 3.921], [-0.015, 0.001, 5.898], [-11.788, 0.039, 5.842], [-7.826, 0.0, 5.856], [-3.908, -0.04, 5.962], [-1.966, 1.391, 5.923], [-13.753, 1.407, 5.882], [-9.792, 1.355, 5.83], [-5.864, 1.355, 5.875], [-9.817, 2.807, 7.713], [-11.763, 4.174, 7.751], [-13.738, 2.826, 7.821], [-7.81, 4.19, 7.822], [-0.022, 4.219, 7.903], [-3.915, 4.076, 7.951], [-1.923, 2.751, 7.927], [-5.865, 2.678, 7.872], [-10.044, 1.432, 9.642], [-13.608, 1.462, 9.788], [-11.742, 5.396, 9.807], [-5.692, 1.23, 9.808], [-7.884, 0.156, 9.911], [-15.562, 5.534, 9.97], [-1.653, 1.676, 10.089], [-4.308, 4.775, 10.263], [-7.966, 2.995, 10.351], [-10.796, 3.198, 11.406], [-0.316, 3.246, 11.488], [-5.458, 3.072, 11.453], [-13.437, 4.316, 11.556], [-2.791, 4.667, 12.126], [-2.871, 1.558, 12.247], [-8.173, 4.761, 12.31], [-13.409, 1.428, 12.294], [-8.186, 1.497, 12.427], [-5.487, 0.38, 12.908], [-10.807, 0.328, 12.943], [-0.317, 0.311, 12.962], [-6.804, 3.118, 13.703], [-4.204, 3.091, 13.724], [-12.089, 3.042, 13.742], [-14.672, 3.041, 13.778], [-9.472, 3.103, 13.784], [-1.614, 3.072, 13.839], [-13.376, 0.231, 14.766], [-2.918, 0.31, 14.805], [-8.132, 0.335, 14.859], [-5.524, 4.486, 15.666], [-10.758, 4.478, 15.678], [-5.524, 1.703, 15.687], [-10.769, 1.693, 15.687], [-0.3, 4.47, 15.711], [-0.288, 1.681, 15.714], [-8.133, 3.095, 16.609], [-2.923, 3.083, 16.628], [-13.368, 3.059, 16.625], [-6.831, 0.319, 17.589], [-1.616, 0.307, 17.602], [-12.064, 0.297, 17.583], [-4.22, 0.312, 17.589], [-14.675, 0.293, 17.594], [-9.447, 0.315, 17.592], [-5.528, 3.086, 18.537], [-0.307, 3.074, 18.546], [-10.754, 3.078, 18.527], [-2.92, 4.466, 19.497], [-13.371, 4.456, 19.483], [-8.137, 4.469, 19.484], [-2.922, 1.696, 19.5], [-13.373, 1.684, 19.486], [-8.137, 1.699, 19.487], [-5.528, 0.311, 20.45], [-0.311, 0.305, 20.444], [-10.756, 0.304, 20.428], [-4.223, 3.08, 21.408], [-14.682, 3.072, 21.383], [-9.444, 3.082, 21.376], [-1.618, 3.086, 21.395], [-12.07, 3.068, 21.374], [-6.836, 3.082, 21.393], [-2.927, 0.309, 22.38], [-13.379, 0.293, 22.33], [-8.137, 0.309, 22.349]]}, "structure_relaxed_in_r2scan": {"lattice_angstrom": [[0.0, 5.545, 0.0], [-15.682, 0.0, 0.0], [2.378, -0.281, 40.807]], "species": ["W", "W", "W", "W", "W", "W", "Hf", "Hf", "Hf", "W", "W", "W", "W", "W", "W", "Hf", "Hf", "Hf", "Si", "Si", "Si", "Ge", "Ge", "Hf", "Si", "Ge", "Ge", "Si", "Ge", "Ge", "Si", "Si", "Ge", "Ge", "Si", "Ge", "Ge", "Ge", "Si", "Ge", "Si", "Si", "Si", "Si", "Si", "Ge", "Si", "Ge", "Si", "Ge", "Ge", "Si", "Si", "Si", "Si", "Ge", "Ge", "Ge", "Ge", "Si", "Si", "Si", "Si", "Ge", "Ge", "Ge", "Ge", "Si", "Si", "Si", "Si", "Ge", "Ge", "Ge", "Ge", "Si", "Si", "Si", "Si", "Ge", "Ge", "Ge", "Ge", "Si", "Si", "Si", "Si", "Ge", "Ge", "Ge", "Ge", "Si", "Si", "Si", "Si", "Ge", "Ge", "Ge", "Ge", "Si", "Si", "Si", "Si", "Ge", "Ge", "Ge", "Ge", "Si", "Ge", "Si", "Ge", "Ge", "Ge", "Si", "Si", "Ge", "Ge", "Si", "Ge", "Si", "Si", "Ge", "Si", "Hf", "Ge", "Ge", "Si", "Hf", "Ge", "Si", "Ge", "Si", "Si", "Hf", "Hf", "Hf", "W", "W", "W", "W", "W", "W", "Hf", "Hf", "Hf", "W", "W", "W", "W", "W", "W", "Hf", "Hf", "Hf", "W", "W", "W", "W", "W", "W", "Hf", "Hf", "Hf", "W", "W", "W", "W", "W", "W", "Hf", "Hf", "Hf", "W", "W", "W", "W", "W", "W", "Hf", "Hf", "Hf"], "cartesian_positions_angstrom": [[-13.142, 4.814, -17.558], [-13.127, 2.048, -17.558], [-2.666, 4.819, -17.549], [-2.684, 2.048, -17.545], [-7.896, 4.803, -17.518], [-7.905, 2.03, -17.501], [-10.512, 3.422, -16.651], [-5.291, 3.414, -16.622], [-0.066, 3.379, -16.624], [-11.819, 0.656, -15.654], [-4.0, 0.678, -15.646], [-14.449, 0.644, -15.674], [-1.353, 0.655, -15.654], [-9.23, 0.63, -15.601], [-6.618, 0.62, -15.516], [-13.127, 3.42, -14.841], [-2.668, 3.433, -14.829], [-7.901, 3.466, -14.773], [-0.048, 4.617, -14.156], [-5.141, 4.647, -14.086], [-10.589, 4.665, -14.067], [-10.562, 2.243, -13.992], [-5.325, 2.186, -13.934], [-0.055, 2.045, -13.518], [-8.03, 0.438, -13.335], [-13.282, 0.779, -13.368], [-2.586, 0.806, -13.356], [-9.216, 2.07, -12.006], [-12.009, 4.677, -12.012], [-3.931, 4.388, -11.816], [-13.66, 2.864, -11.824], [-2.082, 2.814, -11.816], [-7.806, 4.037, -11.77], [-0.04, 4.235, -11.718], [-5.738, 2.803, -11.65], [-9.774, 1.296, -9.788], [-5.925, 1.294, -9.793], [-13.678, 1.496, -9.806], [-11.785, 5.574, -9.78], [-2.007, 1.48, -9.796], [-15.682, 0.13, -9.797], [-3.904, 5.576, -9.743], [-7.863, 5.399, -9.762], [-9.795, 2.747, -7.862], [-5.882, 2.713, -7.843], [-15.684, 4.224, -7.853], [-13.738, 2.817, -7.822], [-11.754, 4.144, -7.853], [-1.947, 2.814, -7.824], [-3.936, 4.136, -7.835], [-7.826, 4.093, -7.788], [-11.76, -0.003, -5.891], [-7.843, -0.008, -5.874], [-3.92, -0.009, -5.881], [-0.001, 0.021, -5.871], [-13.722, 1.396, -5.884], [-9.806, 1.377, -5.887], [-5.877, 1.366, -5.867], [-1.961, 1.396, -5.883], [-9.802, 2.772, -3.921], [-5.881, 2.772, -3.921], [-1.96, 2.772, -3.921], [-13.722, 2.772, -3.921], [-11.762, 4.158, -3.921], [-7.841, 4.158, -3.921], [-3.921, 4.158, -3.921], [0.0, 4.158, -3.921], [-7.841, 0.0, -1.96], [-3.921, 0.0, -1.96], [0.0, 0.0, -1.96], [-11.762, 0.0, -1.96], [-9.802, 1.386, -1.96], [-5.881, 1.386, -1.96], [-1.96, 1.386, -1.96], [-13.722, 1.386, -1.96], [-5.881, 2.772, 0.0], [-1.96, 2.772, 0.0], [-13.722, 2.772, 0.0], [-9.802, 2.772, 0.0], [-7.841, 4.158, 0.0], [-3.921, 4.158, 0.0], [0.0, 4.158, 0.0], [-11.762, 4.158, 0.0], [-3.921, 0.0, 1.96], [0.0, 0.0, 1.96], [-11.762, 0.0, 1.96], [-7.841, 0.0, 1.96], [-5.881, 1.386, 1.96], [-1.96, 1.386, 1.96], [-13.722, 1.386, 1.96], [-9.802, 1.386, 1.96], [-1.96, 2.772, 3.921], [-13.722, 2.772, 3.921], [-9.802, 2.772, 3.921], [-5.881, 2.772, 3.921], [-3.921, 4.158, 3.921], [0.0, 4.158, 3.921], [-11.762, 4.158, 3.921], [-7.841, 4.158, 3.921], [-0.009, -0.007, 5.894], [-11.78, 0.019, 5.853], [-7.82, -0.023, 5.851], [-3.903, -0.04, 5.938], [-1.959, 1.386, 5.916], [-13.75, 1.388, 5.875], [-9.782, 1.346, 5.843], [-5.859, 1.337, 5.855], [-9.834, 2.757, 7.758], [-11.78, 4.119, 7.737], [-13.758, 2.782, 7.822], [-7.78, 4.114, 7.783], [-0.02, 4.224, 7.912], [-3.929, 4.086, 7.928], [-1.93, 2.764, 7.903], [-5.834, 2.63, 7.851], [-10.002, 1.271, 9.643], [-13.596, 1.444, 9.83], [-11.754, 5.337, 9.771], [-5.796, 1.254, 9.869], [-7.924, 0.049, 9.76], [-15.602, 5.533, 9.993], [-1.612, 1.759, 10.114], [-4.374, 4.742, 10.248], [-8.251, 3.04, 10.436], [-10.841, 3.331, 11.436], [-0.253, 3.316, 11.505], [-5.622, 3.106, 11.456], [-13.45, 4.507, 11.612], [-2.882, 4.74, 12.155], [-2.862, 1.604, 12.239], [-8.126, 4.849, 12.334], [-13.402, 1.546, 12.287], [-8.138, 1.558, 12.477], [-5.478, 0.437, 12.993], [-10.785, 0.463, 13.011], [-0.324, 0.381, 13.006], [-6.802, 3.191, 13.79], [-4.217, 3.138, 13.755], [-12.08, 3.156, 13.767], [-14.674, 3.135, 13.81], [-9.454, 3.207, 13.807], [-1.624, 3.136, 13.835], [-13.377, 0.344, 14.793], [-2.917, 0.359, 14.849], [-8.143, 0.393, 14.927], [-5.521, 4.539, 15.72], [-10.752, 4.553, 15.715], [-5.52, 1.764, 15.733], [-10.769, 1.78, 15.715], [-0.305, 4.538, 15.728], [-0.295, 1.764, 15.73], [-8.14, 3.162, 16.66], [-2.915, 3.14, 16.643], [-13.366, 3.14, 16.637], [-6.826, 0.382, 17.629], [-1.605, 0.371, 17.617], [-12.067, 0.374, 17.6], [-4.213, 0.373, 17.616], [-14.675, 0.368, 17.607], [-9.452, 0.386, 17.622], [-5.519, 3.144, 18.546], [-0.301, 3.142, 18.534], [-10.75, 3.15, 18.527], [-2.917, 4.528, 19.508], [-13.367, 4.524, 19.484], [-8.13, 4.534, 19.506], [-2.915, 1.757, 19.51], [-13.369, 1.756, 19.49], [-8.132, 1.762, 19.509], [-5.519, 0.369, 20.488], [-0.307, 0.368, 20.458], [-10.751, 0.372, 20.45], [-4.214, 3.141, 21.408], [-14.677, 3.14, 21.374], [-9.444, 3.144, 21.381], [-1.607, 3.14, 21.39], [-12.061, 3.142, 21.371], [-6.83, 3.142, 21.398], [-2.92, 0.37, 22.384], [-13.373, 0.36, 22.325], [-8.129, 0.37, 22.365]]}}, {"contact_face": "(100)", "contact_strains_percent": [3.4, -2.5], "area_angstrom2": 87.0, "formula": "Ge51Hf26Si53W42", "electron_barrier_eV": 0.71, "hole_barrier_eV": 0.32, "interface_energy_J_per_m2": 0.58, "depth_of_the_deepest_atom_whose_bonding_differs_from_the_bulks_angstrom": 5.8, "k_mesh": [4, 2, 1], "largest_force_eV_per_angstrom": 0.088, "relaxation_settled": true, "thickest_mixed_layer_angstrom": 2.0, "contact_atoms": 68, "contact_atoms_over_3.6_angstrom_from_the_semiconductors": 42, "structure_from_the_learned_potential": {"lattice_angstrom": [[-7.841, 0.0, 0.0], [-3.921, -11.089, 0.0], [-2.157, 1.264, 38.746]], "species": ["W", "W", "W", "W", "W", "W", "Hf", "Hf", "Hf", "W", "W", "W", "W", "W", "W", "Hf", "Hf", "Hf", "Si", "Si", "Ge", "Si", "Ge", "Ge", "Si", "Si", "Si", "Ge", "Hf", "Ge", "Si", "Ge", "Si", "Ge", "Ge", "Si", "Si", "Si", "Ge", "Ge", "Ge", "Ge", "Si", "Si", "Si", "Si", "Si", "Si", "Ge", "Ge", "Ge", "Ge", "Si", "Si", "Si", "Si", "Ge", "Ge", "Ge", "Ge", "Si", "Si", "Si", "Si", "Ge", "Ge", "Ge", "Ge", "Si", "Si", "Si", "Si", "Ge", "Ge", "Ge", "Ge", "Si", "Si", "Si", "Si", "Ge", "Ge", "Ge", "Ge", "Si", "Si", "Si", "Si", "Ge", "Ge", "Ge", "Ge", "Si", "Si", "Si", "Si", "Ge", "Ge", "Ge", "Ge", "Ge", "Si", "Si", "Ge", "Si", "Si", "Ge", "Ge", "Si", "Ge", "Ge", "Si", "Ge", "Ge", "Si", "Hf", "Si", "Si", "Si", "Ge", "Ge", "Si", "Si", "Ge", "Hf", "Hf", "Hf", "W", "W", "W", "W", "W", "W", "Hf", "Hf", "Hf", "W", "W", "W", "W", "W", "W", "Hf", "Hf", "Hf", "W", "W", "W", "W", "W", "W", "Hf", "Hf", "Hf", "W", "W", "W", "W", "W", "W", "Hf", "Hf", "Hf", "W", "W", "W", "W", "W", "W", "Hf", "Hf", "Hf"], "cartesian_positions_angstrom": [[-2.183, -1.813, -15.73], [-4.132, -11.035, -15.726], [-6.084, -5.544, -15.733], [-4.109, -3.665, -15.718], [-8.049, -7.37, -15.694], [-10.01, -9.225, -15.683], [-8.994, -4.572, -14.905], [-5.123, -0.916, -14.746], [-5.15, -8.305, -14.807], [-6.125, -3.631, -13.909], [-7.967, -1.804, -13.91], [-10.068, -7.379, -13.809], [-6.107, -11.036, -13.797], [-8.068, -9.197, -13.679], [-4.126, -5.5, -13.772], [-3.021, -2.808, -12.875], [-7.06, -6.395, -12.896], [-11.018, -10.163, -12.895], [-9.716, -5.331, -12.507], [-8.091, -3.691, -12.309], [-4.207, -0.248, -12.157], [-6.098, -9.156, -12.102], [-4.352, -7.617, -12.25], [-6.147, -1.834, -11.767], [-1.087, -1.013, -11.757], [-5.169, -4.198, -11.734], [-9.157, -8.066, -11.546], [-1.666, -3.767, -10.206], [-3.492, -5.817, -10.548], [-8.215, -6.056, -10.161], [-4.059, -11.051, -9.894], [-9.857, -9.653, -9.785], [-7.92, -11.026, -9.784], [-5.992, -9.661, -9.719], [-5.978, -4.708, -9.504], [-1.905, -2.759, -7.936], [-3.756, -4.507, -8.335], [-5.84, -2.856, -7.924], [-3.869, -7.001, -7.915], [-3.914, -1.397, -7.9], [-7.769, -1.361, -7.918], [-7.922, -6.996, -7.845], [-9.834, -8.41, -7.738], [-5.907, -8.251, -7.833], [-7.852, -5.558, -5.915], [-3.921, -5.506, -5.956], [-3.896, -0.027, -5.902], [-0.002, -0.032, -5.904], [-9.794, -9.78, -5.818], [-5.869, -9.7, -5.9], [-5.913, -4.138, -5.874], [-1.921, -4.124, -5.894], [-5.881, -2.772, -3.921], [-1.96, -2.772, -3.921], [-5.881, -8.317, -3.921], [-9.802, -8.317, -3.921], [-7.841, -6.931, -3.921], [-3.921, -6.931, -3.921], [-3.921, -1.386, -3.921], [-7.841, -1.386, -3.921], [-3.921, 0.0, -1.96], [0.0, 0.0, -1.96], [-3.921, -5.545, -1.96], [-7.841, -5.545, -1.96], [-5.881, -4.158, -1.96], [-1.96, -4.158, -1.96], [-5.881, -9.703, -1.96], [-9.802, -9.703, -1.96], [-5.881, -8.317, 0.0], [-9.802, -8.317, 0.0], [-1.96, -2.772, 0.0], [-5.881, -2.772, 0.0], [-3.921, -1.386, 0.0], [-7.841, -1.386, 0.0], [-3.921, -6.931, 0.0], [-7.841, -6.931, 0.0], [-3.921, -5.545, 1.96], [-7.841, -5.545, 1.96], [0.0, 0.0, 1.96], [-3.921, 0.0, 1.96], [-5.881, -9.703, 1.96], [-9.802, -9.703, 1.96], [-1.96, -4.158, 1.96], [-5.881, -4.158, 1.96], [-1.96, -2.772, 3.921], [-5.881, -2.772, 3.921], [-9.802, -8.317, 3.921], [-5.881, -8.317, 3.921], [-3.921, -6.931, 3.921], [-7.841, -6.931, 3.921], [-7.841, -1.386, 3.921], [-3.921, -1.386, 3.921], [0.015, 0.057, 5.841], [-3.932, 0.042, 5.856], [-7.843, -5.638, 5.999], [-3.946, -5.587, 5.913], [-1.962, -4.261, 5.821], [-5.906, -4.222, 5.866], [-9.786, -9.623, 5.924], [-5.887, -9.67, 5.871], [-7.854, -1.496, 7.647], [-5.976, -8.24, 7.807], [-1.97, -2.816, 7.688], [-3.917, -1.424, 7.738], [-9.741, -8.192, 7.908], [-5.869, -2.81, 7.789], [-3.93, -6.912, 7.937], [-7.797, -6.736, 8.218], [-0.191, -0.127, 9.522], [-6.034, -9.852, 9.566], [-10.015, -9.862, 9.568], [-4.162, -0.152, 9.748], [-2.254, -3.728, 9.834], [-6.137, -3.604, 10.031], [-3.626, -5.744, 10.1], [-6.449, -6.172, 11.093], [-9.149, -5.398, 11.319], [-5.164, -1.642, 11.362], [-5.285, -8.648, 11.486], [-0.463, -0.773, 11.804], [-8.313, -8.069, 11.861], [-2.343, -2.361, 11.864], [-10.153, -9.601, 11.933], [-4.593, -4.499, 12.106], [-7.23, -10.729, 12.587], [-3.359, -6.999, 12.619], [-7.26, -3.351, 12.651], [-6.262, -0.561, 13.445], [-4.305, -9.823, 13.5], [-2.364, -4.285, 13.534], [-8.218, -6.086, 13.575], [-4.246, -2.418, 13.56], [-6.345, -7.904, 13.614], [-9.218, -8.873, 14.508], [-1.378, -1.496, 14.508], [-5.356, -5.216, 14.588], [-6.281, -9.812, 15.417], [-6.276, -2.401, 15.433], [-4.32, -0.541, 15.43], [-4.32, -7.948, 15.436], [-2.369, -6.115, 15.453], [-8.231, -4.236, 15.456], [-11.181, -10.728, 16.35], [-7.276, -7.034, 16.391], [-3.345, -3.334, 16.381], [-2.361, -0.559, 17.321], [-10.207, -7.962, 17.326], [-6.281, -4.252, 17.345], [-8.244, -2.397, 17.325], [-8.248, -9.804, 17.327], [-4.328, -6.11, 17.348], [-5.305, -8.881, 18.284], [-9.227, -5.183, 18.295], [-5.303, -1.478, 18.282], [-0.404, -0.554, 19.228], [-8.252, -7.959, 19.236], [-4.327, -4.257, 19.236], [-2.363, -2.406, 19.228], [-10.208, -9.801, 19.235], [-6.288, -6.112, 19.242], [-7.269, -10.719, 20.177], [-3.349, -7.036, 20.19], [-7.263, -3.335, 20.178], [-6.295, -0.551, 21.137], [-6.288, -7.954, 21.137], [-2.367, -4.267, 21.12], [-4.324, -2.401, 21.123], [-4.319, -9.795, 21.146], [-8.247, -6.118, 21.142], [-9.244, -8.876, 22.122], [-5.307, -5.189, 22.104], [-1.375, -1.475, 22.061]]}, "structure_relaxed_in_r2scan": {"lattice_angstrom": [[-7.841, 0.0, 0.0], [-3.921, -11.089, 0.0], [-2.215, 1.322, 38.769]], "species": ["W", "W", "W", "W", "W", "W", "Hf", "Hf", "Hf", "W", "W", "W", "W", "W", "W", "Hf", "Hf", "Hf", "Si", "Si", "Ge", "Si", "Ge", "Ge", "Si", "Si", "Si", "Ge", "Hf", "Ge", "Si", "Ge", "Si", "Ge", "Ge", "Si", "Si", "Si", "Ge", "Ge", "Ge", "Ge", "Si", "Si", "Si", "Si", "Si", "Si", "Ge", "Ge", "Ge", "Ge", "Si", "Si", "Si", "Si", "Ge", "Ge", "Ge", "Ge", "Si", "Si", "Si", "Si", "Ge", "Ge", "Ge", "Ge", "Si", "Si", "Si", "Si", "Ge", "Ge", "Ge", "Ge", "Si", "Si", "Si", "Si", "Ge", "Ge", "Ge", "Ge", "Si", "Si", "Si", "Si", "Ge", "Ge", "Ge", "Ge", "Si", "Si", "Si", "Si", "Ge", "Ge", "Ge", "Ge", "Ge", "Si", "Si", "Ge", "Si", "Si", "Ge", "Ge", "Si", "Ge", "Ge", "Si", "Ge", "Ge", "Si", "Hf", "Si", "Si", "Si", "Ge", "Ge", "Si", "Si", "Ge", "Hf", "Hf", "Hf", "W", "W", "W", "W", "W", "W", "Hf", "Hf", "Hf", "W", "W", "W", "W", "W", "W", "Hf", "Hf", "Hf", "W", "W", "W", "W", "W", "W", "Hf", "Hf", "Hf", "W", "W", "W", "W", "W", "W", "Hf", "Hf", "Hf", "W", "W", "W", "W", "W", "W", "Hf", "Hf", "Hf"], "cartesian_positions_angstrom": [[-2.085, -1.844, -15.779], [-4.059, -11.085, -15.756], [-6.004, -5.573, -15.78], [-4.041, -3.713, -15.773], [-7.985, -7.423, -15.738], [-9.93, -9.263, -15.716], [-8.923, -4.611, -14.982], [-5.008, -0.941, -14.85], [-5.061, -8.328, -14.852], [-6.044, -3.709, -13.949], [-7.922, -1.839, -13.911], [-9.992, -7.434, -13.816], [-6.02, -11.07, -13.826], [-8.006, -9.253, -13.718], [-4.046, -5.53, -13.806], [-2.915, -2.839, -12.932], [-7.037, -6.447, -12.95], [-10.964, -10.231, -12.908], [-9.657, -5.367, -12.553], [-8.009, -3.78, -12.342], [-4.064, -0.272, -12.125], [-6.022, -9.182, -12.134], [-4.286, -7.603, -12.236], [-5.995, -1.814, -12.062], [-1.076, -1.088, -11.717], [-5.062, -4.169, -11.745], [-9.09, -8.123, -11.552], [-1.661, -3.589, -10.302], [-3.359, -5.845, -10.543], [-8.251, -6.064, -10.183], [-4.06, -11.032, -9.861], [-9.854, -9.627, -9.773], [-7.909, -10.999, -9.751], [-5.98, -9.624, -9.742], [-5.939, -4.726, -9.6], [-1.927, -2.749, -7.931], [-3.724, -4.56, -8.382], [-5.851, -2.898, -7.929], [-3.866, -6.993, -7.898], [-3.931, -1.405, -7.897], [-7.772, -1.375, -7.913], [-7.909, -6.952, -7.834], [-9.812, -8.387, -7.723], [-5.91, -8.24, -7.826], [-7.851, -5.541, -5.89], [-3.915, -5.502, -5.928], [-3.908, -0.024, -5.899], [0.002, -0.03, -5.902], [-9.798, -9.772, -5.816], [-5.872, -9.705, -5.908], [-5.904, -4.144, -5.871], [-1.921, -4.113, -5.894], [-5.881, -2.772, -3.921], [-1.96, -2.772, -3.921], [-5.881, -8.317, -3.921], [-9.802, -8.317, -3.921], [-7.841, -6.931, -3.921], [-3.921, -6.931, -3.921], [-3.921, -1.386, -3.921], [-7.841, -1.386, -3.921], [-3.921, 0.0, -1.96], [0.0, 0.0, -1.96], [-3.921, -5.545, -1.96], [-7.841, -5.545, -1.96], [-5.881, -4.158, -1.96], [-1.96, -4.158, -1.96], [-5.881, -9.703, -1.96], [-9.802, -9.703, -1.96], [-5.881, -8.317, 0.0], [-9.802, -8.317, 0.0], [-1.96, -2.772, 0.0], [-5.881, -2.772, 0.0], [-3.921, -1.386, 0.0], [-7.841, -1.386, 0.0], [-3.921, -6.931, 0.0], [-7.841, -6.931, 0.0], [-3.921, -5.545, 1.96], [-7.841, -5.545, 1.96], [0.0, 0.0, 1.96], [-3.921, 0.0, 1.96], [-5.881, -9.703, 1.96], [-9.802, -9.703, 1.96], [-1.96, -4.158, 1.96], [-5.881, -4.158, 1.96], [-1.96, -2.772, 3.921], [-5.881, -2.772, 3.921], [-9.802, -8.317, 3.921], [-5.881, -8.317, 3.921], [-3.921, -6.931, 3.921], [-7.841, -6.931, 3.921], [-7.841, -1.386, 3.921], [-3.921, -1.386, 3.921], [0.019, 0.053, 5.845], [-3.926, 0.042, 5.846], [-7.841, -5.632, 5.991], [-3.945, -5.579, 5.91], [-1.959, -4.258, 5.818], [-5.908, -4.218, 5.86], [-9.785, -9.623, 5.929], [-5.881, -9.676, 5.866], [-7.848, -1.49, 7.665], [-5.987, -8.24, 7.784], [-1.957, -2.826, 7.695], [-3.903, -1.427, 7.724], [-9.734, -8.185, 7.906], [-5.86, -2.802, 7.781], [-3.944, -6.919, 7.926], [-7.787, -6.709, 8.218], [-0.19, -0.11, 9.535], [-6.041, -9.829, 9.559], [-9.995, -9.85, 9.586], [-4.133, -0.148, 9.713], [-2.215, -3.733, 9.865], [-6.211, -3.541, 10.029], [-3.609, -5.784, 10.115], [-6.383, -6.168, 11.095], [-9.212, -5.443, 11.318], [-5.14, -1.631, 11.358], [-5.295, -8.666, 11.492], [-0.453, -0.756, 11.824], [-8.226, -8.051, 11.852], [-2.324, -2.355, 11.86], [-10.08, -9.601, 11.953], [-4.574, -4.489, 12.121], [-7.233, -10.751, 12.594], [-3.355, -7.008, 12.646], [-7.213, -3.343, 12.654], [-6.233, -0.554, 13.466], [-4.279, -9.822, 13.512], [-2.331, -4.278, 13.535], [-8.19, -6.053, 13.555], [-4.222, -2.403, 13.564], [-6.3, -7.878, 13.627], [-9.177, -8.842, 14.533], [-1.348, -1.484, 14.535], [-5.346, -5.197, 14.616], [-6.243, -9.795, 15.429], [-6.242, -2.379, 15.446], [-4.29, -0.54, 15.434], [-4.297, -7.948, 15.445], [-2.343, -6.093, 15.448], [-8.225, -4.231, 15.463], [-11.147, -10.712, 16.338], [-7.248, -7.016, 16.399], [-3.33, -3.32, 16.38], [-2.331, -0.544, 17.324], [-10.174, -7.944, 17.327], [-6.262, -4.239, 17.341], [-8.222, -2.379, 17.322], [-8.216, -9.784, 17.325], [-4.302, -6.095, 17.341], [-5.276, -8.868, 18.275], [-9.202, -5.169, 18.28], [-5.28, -1.457, 18.264], [-0.373, -0.537, 19.223], [-8.22, -7.94, 19.236], [-4.3, -4.244, 19.227], [-2.335, -2.393, 19.218], [-10.176, -9.781, 19.225], [-6.258, -6.091, 19.239], [-7.241, -10.696, 20.176], [-3.323, -7.021, 20.196], [-7.238, -3.319, 20.172], [-6.262, -0.528, 21.121], [-6.261, -7.929, 21.133], [-2.344, -4.252, 21.107], [-4.301, -2.384, 21.102], [-4.299, -9.78, 21.132], [-8.224, -6.101, 21.133], [-9.209, -8.854, 22.119], [-5.281, -5.172, 22.092], [-1.35, -1.451, 22.04]]}}], "notes_on_the_results": {"notes": ["in all of its cells the two crystals have mixed, so the interface isn't abrupt: the barrier there is that of the mixed layer found, and not of the contact's own crystal and face, and the interface energy includes the heat of that reaction, as far as this thin cell and short search let it go", "the search could add or remove atoms at the chemical potentials given, as if from a reservoir, and the interface energy includes what that gained; had the two crystals been their only source, with pure elements left over, the same cells would give 0.57 J/m², or less if those elements reacted in turn"]}, "run_times": ["structure search with the learned potential PET-MAD, 3 runs (83 to 181 atoms): 309 to 609 s each on 16 vCPUs (Intel Xeon).", "r²SCAN relaxation in our DFT code, 3 runs (83 to 181 atoms): 131 to 717 s each on 16 vCPUs (AMD EPYC, Intel Xeon).", "r²SCAN single point in our DFT code (83 atoms): 527 s on 16 vCPUs (AMD EPYC).", "r²SCAN single point in our DFT code (181 atoms): 206 s on 60 vCPUs (Intel Xeon).", "r²SCAN single point in our DFT code (172 atoms): 282 s on 16 vCPUs (Intel Xeon)."]}